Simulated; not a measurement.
{"material": "amorphous Ge₃₃Te₃₉Se₂₈", "nominal_atomic_percent": {"Ge": 33.0, "Se": 28.0, "Te": 39.0}, "how_its_cells_were_made": "A learned potential (a NEP) cooled 6 melts of about 100 atoms (starting temperature 1200 K) at 0.7 K/ps, under 0.3 GPa, and another, PET-MAD, annealed them. VASP, in r²SCAN+rVV10 without spin, then relaxed each glass's atoms and volume at 0 K. The melts were cooled under a load, which was chosen to bring six trial glasses near their measured densities. So fast a quench leaves more disorder than a real glass has, and the composition may really crystallise or unmix.", "cell": "Number 1 of 6. One cell's values scatter about the glass's.", "atoms_in_the_cell": {"Ge": 33, "Se": 28, "Te": 39}, "structure": {"method": "A learned potential's quench, last relaxed in r²SCAN+rVV10 by our DFT code.", "cubic_cell_side_angstrom": 14.699, "positions_angstrom": {"Ge": [[3.45, 8.31, 3.86], [14.08, 1.37, 9.14], [10.74, 13.58, 11.13], [14.13, 13.45, 6.27], [6.67, 3.47, 2.38], [2.24, 0.96, 0.83], [12.3, 6.16, 13.12], [2.18, 9.56, 13.19], [6.54, 1.22, 8.19], [11.87, 4.6, 1.73], [14.6, 5.09, 10.22], [13.65, 4.31, 6.83], [4.33, 11.69, 11.96], [12.6, 11.06, 4.6], [7.79, 11.64, 14.11], [6.1, 4.9, 9.98], [0.52, 12.74, 2.71], [11.24, 12.0, 1.4], [7.64, 14.66, 3.53], [9.95, 8.84, 5.35], [3.09, 12.3, 2.64], [12.51, 11.92, 9.18], [6.03, 6.35, 1.13], [1.61, 12.02, 9.77], [4.42, 13.64, 8.66], [0.77, 4.71, 14.48], [10.0, 14.44, 13.32], [14.01, 9.0, 11.24], [4.8, 7.25, 7.17], [5.15, 0.44, 3.34], [9.29, 2.28, 10.72], [8.42, 8.68, 8.31], [7.86, 10.95, 2.97]], "Se": [[13.29, 6.01, 8.49], [5.59, 4.11, 0.36], [10.05, 0.46, 9.43], [9.95, 2.12, 12.98], [3.46, 11.52, 14.1], [11.95, 13.1, 7.2], [11.61, 14.25, 0.31], [12.58, 2.3, 7.41], [12.28, 8.83, 5.73], [5.94, 8.85, 8.45], [0.83, 14.51, 7.86], [4.26, 1.08, 7.56], [9.23, 12.92, 2.93], [5.45, 4.94, 7.68], [3.42, 14.0, 4.43], [3.06, 10.04, 10.77], [3.21, 11.85, 7.82], [0.2, 11.3, 5.69], [3.63, 10.61, 4.42], [13.12, 13.38, 10.97], [5.19, 2.71, 4.09], [14.63, 10.62, 12.82], [8.76, 7.11, 6.44], [8.89, 0.26, 5.57], [7.71, 13.99, 13.75], [2.44, 2.46, 13.62], [5.21, 7.04, 4.84], [6.29, 11.05, 1.2]], "Te": [[11.85, 5.42, 5.29], [6.53, 10.85, 5.2], [1.26, 2.35, 2.87], [2.2, 4.81, 2.14], [14.31, 10.04, 8.79], [14.07, 7.17, 0.11], [10.65, 3.38, 3.74], [7.83, 5.72, 2.94], [8.26, 2.44, 6.67], [1.55, 3.23, 9.12], [3.68, 14.09, 11.15], [13.33, 3.77, 12.21], [13.62, 14.51, 3.96], [11.57, 8.08, 11.49], [10.18, 11.24, 10.12], [3.73, 7.79, 1.31], [10.12, 10.6, 14.03], [8.5, 1.74, 1.79], [13.55, 2.91, 0.6], [10.24, 5.49, 14.59], [9.62, 9.01, 2.74], [7.02, 13.44, 8.72], [10.06, 4.41, 9.44], [7.45, 7.6, 14.08], [4.33, 5.33, 11.81], [9.02, 11.0, 6.48], [13.74, 10.62, 2.03], [0.5, 13.86, 0.26], [4.79, 0.36, 0.78], [8.32, 6.14, 10.66], [6.81, 10.79, 11.8], [6.55, 2.34, 10.63], [0.72, 1.59, 11.92], [1.11, 7.06, 11.46], [1.24, 7.51, 5.03], [12.99, 6.74, 2.73], [5.42, 7.9, 12.24], [1.51, 4.14, 6.49], [2.35, 8.13, 7.46]]}}, "density": {"method": "The volume that VASP's r²SCAN+rVV10 gave after the learned potential's quench.", "known_error": "It was about 4% under the measured density in 32 chalcogenide glasses and films.", "g_per_cm3": 5.01}, "thermal_conductivity": {"method": "Calculated by the harmonic theory of Allen and Feldman, in r²SCAN+rVV10 without spin, by our plane-wave PAW DFT code. That relaxed the cell's atoms again at its volume, to 0.003 eV/Å, and found its force constants by perturbation theory, at 300 eV and Γ. They were interpolated to 4×4×4 wavevectors, with the long-ranged forces of the Born charges. A mode's diffusivity sums its couplings to the others by the heat flux, and we gave that sum's delta function a Gaussian's standard deviation of 0.33 meV, which is four spacings of the lower half of the modes. The modes have Bose–Einstein statistics, and the structure is frozen at every temperature. Anharmonicity, the long free paths of sound waves, any electrons' heat and a film's interfaces are left out.", "known_error": "It usually reads low, and it failed its check on changes. For about 35 chalcogenide glasses and films at room temperature, it gave a median of about 0.75 of the measured value, and 0.6 to 1.15 for eight in ten. Most bulk selenides read about 0.7, as did Ge₂Sb₂Te₅, the best-measured film, while one laboratory's films and two Te-rich glasses mostly read high. It followed the changes among bulk Ge–Ga–Se glasses, but among like tellurides it did worse than assuming none. Other temperatures are unchecked, and many such glasses soften or crystallise below 600 K.", "at_300_k_w_per_m_k": 0.135, "along_x_y_and_z_at_300_k_w_per_m_k": [0.122, 0.143, 0.141], "by_temperature_w_per_m_k": {"100 K": 0.126, "150 K": 0.131, "200 K": 0.133, "250 K": 0.135, "300 K": 0.135, "400 K": 0.136, "500 K": 0.136, "600 K": 0.136}}, "dielectric_response": {"method": "Perturbation theory in r²SCAN+rVV10 by our DFT code, on one shifted k-point, with the ions' part from the harmonic modes at Γ. One soft mode can dominate that part in a cell.", "known_error": "These weren't checked against measurements, and defect levels in a quenched cell's gap can inflate them. In 99 chalcogenide cells the electronic constant was a median 6% above that of a method in VASP, and the static one 9%. In this cell, the program warned that the k-points may be too few for this response.", "electronic_dielectric_constant": 11.7, "static_dielectric_constant": 18.5, "mean_born_charges_e": {"Ge": 2.17, "Se": -1.65, "Te": -0.65}}, "run_times": ["r²SCAN+rVV10 relaxation, perturbation theory with a field and Allen–Feldman sums in our DFT code (100 atoms): 1,193 s on 16 vCPUs (AMD EPYC)."]}